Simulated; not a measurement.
{"formula": "Li3P7", "space_group": "P2_12_12_1", "property": "point defect", "of": {"defect": "S on P's site", "site": ["P", "4a", 0.0334, 0.9298, 0.2343]}, "method": {"name": "r²SCAN supercell at one k-point, searched from several starting structures in PBEsol, corrected for its size, and set against HSE06's band edges", "program": "VASP 6.6.1, with our DFT code for the band edges and the permittivity, and pydefect 0.10.1 for the correction"}, "notes": ["The remaining notes are on the crystal's structure and ground state.", "The gap in r²SCAN is typically 20 to 30% too narrow, by our tests."], "caution": "Some of these results are doubtful; see the notes after them.", "structure": {"cell": {"a": 7.625, "b": 9.831, "c": 10.536}, "sites": [["Li", "4a", 0.0703, 0.0255, 0.0147], ["Li", "4a", 0.0977, 0.801, 0.8093], ["Li", "4a", 0.1508, 0.6929, 0.3161], ["P", "4a", 0.0334, 0.9298, 0.2343], ["P", "4a", 0.0339, 0.9436, 0.566], ["P", "4a", 0.0945, 0.6334, 0.0048], ["P", "4a", 0.1265, 0.2816, 0.0046], ["P", "4a", 0.1366, 0.0483, 0.3882], ["P", "4a", 0.1841, 0.4287, 0.6178], ["P", "4a", 0.218, 0.3747, 0.1805]], "relaxed_in": "r²SCAN", "starting_structure": "a calculated one from the Materials Project"}, "values": {"host_band_gap_eV": 2.54, "stable_charges": [1, -1], "further_charges_may_be_stable": true, "transition_levels": [{"charges": "+1/-1", "above_valence_band_eV": 1.47, "below_conduction_band_eV": 1.07}], "formation_energy_with_fermi_level_at_valence_band_top_eV": {"+1": 0.9, "0": 2.41, "-1": 3.83}, "formation_energy_with_fermi_level_in_mid_gap_eV": 2.17, "growth_for_these_energies": {"favours_the_defect": "most", "chemical_potentials_from_elements_at_0_K_eV": {"S": -2.02, "P": -0.08}, "in_equilibrium_with": ["solid LiP₂ (structure by analogy)", "solid Li₃P₁₁ from OQMD", "solid Li₂S from the Materials Project"]}, "capture_of_a_carrier": {"charge_before": -1, "captures": "hole", "zero_phonon_line_eV": 1.42, "relaxation_energy_eV": 0.85, "mean_phonon_energy_meV": 18, "huang_rhys_factor": 48.2, "classical_barrier_to_nonradiative_capture_eV": 0.1, "emission_peak_if_radiative_eV": 0.57, "emission_width_at_300_K_eV": 0.5}}, "ground_state": {"method": "r²SCAN", "program": "our DFT code", "energy_above_hull_meV_per_atom": 3, "magnetic_order": "none"}, "notes_on_the_results": {"notes": ["Charges from +1 to −1 were calculated, in a supercell of 80 atoms whose images lie 12.4 Å apart. There, at one mean-value k-point, away from Γ, VASP relaxed 14 defect structures with PBEsol, and then, with r²SCAN, the best at each charge that the defect held. A relaxation stops, often at its first step in the second functional, once it is predicted to gain under 4 meV more in the first or 8 meV in the second, and that gain is counted. One that runs out of steps may have up to 50 meV left. The size correction (after Kumagai and Oba) uses a static permittivity of 9.1 to 10.4 by axis. Of three sites it is on the one that is lowest at a charge of +1, by 0.69 and 1.04 eV in PBEsol. Its other charges were started only there, and on another site its levels may differ. Of the seven sites that P has, only three were calculated.", "Aligned by the mean electrostatic potential, HSE06's valence-band top lies 0.27 eV below r²SCAN's, and its conduction-band bottom 0.18 eV above r²SCAN's, whose gap is 2.08 eV with the supercell's settings. Unless it is said below, a deep level stays put while those edges move, so its depth changes by that edge's shift.", "The level (+1/−1) takes more than one electron at once, but there the charge 0 lies 0.04 eV higher, so near that a negative U isn't shown.", "At a charge of +1, it has 2 P at 2.11 to 2.19 Å and 1 Li at 2.57 Å, where P had 2 P at 2.15 to 2.18 Å and 1 Li at 2.51 Å. At a charge of −1, it has 1 P at 2.13 Å and 3 Li at 2.49 to 2.53 Å, where P had 2 P at 2.15 to 2.18 Å and 2 Li at 2.51 to 2.64 Å (of which 1 P is now 3.44 Å away), and lies 1.3 Å off the site.", "These energies put the crystal 3 meV per atom above its competing phases of other formulas, which is within the functional's error, so it is taken as level with them, which narrows the chemical potentials' range or fixes them.", "At a charge of −1 the defect can capture a hole from the valence-band top, which frees 1.42 eV. The atoms then move, by 10.8 amu^½ Å in mass-weighted distance, and give 0.85 eV to phonons, so the emission peaks at 0.57 eV. Of that relaxation, 0.10 eV is the correction for the cell's size, mostly for the ions' polarisation beyond it. The motion and its forces are only those within the cell. By the forces that set off that motion, the phonons' mean energy is 18 meV, and so the Huang–Rhys factor is 48. That makes the band 0.29 eV wide at half its height in the cold, and 0.50 eV at 300 K. The two states' parabolas cross 0.10 eV up, which is the classical barrier to capture without light. Any error in HSE06's gap passes into these energies. This capture is at the level (0/−1), 1.42 eV above the valence-band top and 1.11 eV below the conduction-band bottom. That isn't among the levels above, since the state at a charge of 0 misses being stable by 0.04 eV where it comes nearest. In that state, with one unpaired electron and 77% of the atoms' spin on one P and one S, it has 1 P at 2.13 Å and 2 Li at 2.44 Å, where P had 2 P at 2.15 to 2.18 Å and 2 Li at 2.51 to 2.64 Å (of which 1 P is now 2.63 Å away), and lies 0.4 Å off the site. Stiff modes rule the phonons' mean energy, so the Huang–Rhys factor is a lower bound. In our tests in GaN, this method's emission peaks were 0.15 to 0.9 eV too low.", "Only the nearest neighbours are listed, so longer bonds may be left out. HSE06 often makes so wide a gap too narrow, by a few tenths of an eV or, in the widest, by over 2 eV, so levels may lie further from one edge or both than is given, and one just inside the true gap may be missed. The edges' error also passes into the formation energies of charged states, and of those with a shallow or localised carrier."], "on_the_method": {"known_error": "Twenty donors' levels were 0.15 eV from measured ones on average, but the seven deeper than 0.1 eV were 0.4 off and the worst 1.4; formation energies were 0.5 eV off for Schottky and Frenkel pairs, nearly all in halides, and a like calculation of neutral oxygen vacancies was 0.8 eV off."}}, "run_times": {"this_property": ["Our DFT code, r²SCAN single point (40 atoms, 3×3×3 k-mesh): 8 s on 16 vCPUs (AMD EPYC).", "Our DFT code, HSE06 single point with band energies (40 atoms, 3×3×3 k-mesh, bands at 3 k-points): 4.7 min on 32 vCPUs (AMD EPYC).", "Our DFT code, r²SCAN single point with band energies (40 atoms, 36 k-points, bands at 4 k-points): 13 s on 16 vCPUs (AMD EPYC).", "Our DFT code, r²SCAN DFPT Γ-point phonons, permittivity and Born charges with their ground state (40 atoms, 24 k-points, further k-points of its own for the field's response): 3.8 min on 16 vCPUs (AMD EPYC).", "pydefect, finite-size charge corrections, 14 runs: 2 to 3 s each on 4 vCPUs (AMD EPYC), summing to 30 s.", "Its runs, timed or not, include those on the perfect crystal, and any on an element, but not those behind its hull of competing phases."]}}